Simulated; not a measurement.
{"material": "amorphous SiO₂/largely crystalline HfO₂ with an oxide layer of 50% Al and 50% La", "family": "dipole layers between amorphous silica and largely crystalline hafnia", "design": {"dopant": "Al", "codopant": "La", "share": 50}, "added_cations_1e14_per_cm2": {"Al": 3.63, "La": 3.63}, "method": "Learned potentials made this structure. NEP89 quenched the two films, and PET-MAD relaxed them, and then, with every mass set to 25 u, melted the middle of the stack at 5000 K, held it at 3200 K for 4.5 ps, cooled it to 1400 K in 9 ps and then to 100 K, and relaxed it. r²SCAN at 500 eV (PAW, Γ point, dipole correction) then relaxed it for up to 12 steps, towards 0.12 eV/Å. Atoms tagged 0 stayed where the potentials put them, and those tagged 2 moved as one body. The undoped stacks' and crystalline oxides' values were calculated beforehand in the DFT code, with the same PAW files. A threshold shift is the vacuum step of a blank, which is the same stack with a layer of HfO₂, less this stack's.", "check_against_measurements": "This method missed its check: for six elements, differences between mean shifts were 0.32 V off, where 0.25 was allowed and predicting no change gives 0.44. That supports a large change's direction, and not its size. The other quantities are unchecked. Measured with Al alone, in other stacks: +40 mV for each 10¹⁴/cm² (Suarez-Segovia et al., IEEE Electron Device Letters), and +0.12 V for 0.56 nm of its oxide (Zheng et al., IEEE Transactions on Electron Devices, 2022).", "limits": "There is no silicon channel, gate metal or fixed charge, and the layer was put at the interface by hand. The potentials have no explicit long-range electrostatics. PET-MAD's energies favour large dipoles more than r²SCAN's do, so it probably exaggerates differences between layers. The slab's free faces can set its gap. The melt's height is fixed by an assumed volume for each oxide, which the added thickness mostly repeats.", "note": "This is one small glass. Its step scatters from glass to glass by 0.6 to 1.2 V, depending on the layer, so only the mean of many is a prediction. A state's shares are as the DFT code divides it among the atoms, and another division would give other shares.", "zero_of_the_shifts": "The blank only adds HfO₂ to HfO₂, which should shift nothing, yet its vacuum step lies 0.26 ± 0.05 V from that of the stack with no layer, for an unknown cause. So the zero of these shifts is unsure by about that much, and those from the blank were mostly more negative than the measured ones.", "threshold_shift_of_all_cells_V": {"mean": -0.405, "standard_error": 0.08, "cells": 128, "mean_from_the_stack_with_no_layer": -0.14}, "r2SCAN": {"vacuum_step_hafnia_less_silica_eV": -1.807, "slab_gap_eV": 3.655, "highest_filled_state_shares": {"O": 0.95, "Si": 0.04, "Hf": 0.0, "Al": 0.0, "La": 0.01}, "lowest_empty_state_shares": {"O": 0.42, "Si": 0.0, "Hf": 0.51, "Al": 0.0, "La": 0.07}, "threshold_shift_V": 1.033, "largest_force_left_eV_per_angstrom": 0.052, "dopants": {"Al": {"effective_coordination_number": 4.4, "oxygen_bond_angstrom": 1.823, "share_of_its_oxygens_on_Si": 0.17, "share_of_its_oxygens_on_Hf": 0.83}, "La": {"effective_coordination_number": 4.55, "oxygen_bond_angstrom": 2.368, "share_of_its_oxygens_on_Si": 0.6, "share_of_its_oxygens_on_Hf": 0.5}}, "Si_O_Si_bridges": 42, "oxygens_on_one_Si": 12, "O_O_bonds": 0}, "structure_from_the_learned_potentials": {"cell_angstrom": [10.5, 10.5, 29.0], "elements": "O O O O O O Si O O O O Si O Si O O O O O O Si Si O O O Si O O Si Si O O Si O O O Si Si O O O Si O Si O Si O O O O O Si Si Si O O Si Si O Si O Si O Si O O O Si O O O Si O O O Hf O O O Hf Hf Hf O O O Hf Hf O O O O O O O O O O O Hf O O Hf O Hf O Hf O O Hf Hf O O Hf O O Hf Hf Hf O O O O O Hf Hf Hf O O O O O O Hf O O O Hf Hf O O Hf Hf O O O O Al Al La O O La O O La O O Al O Al O La O O", "tags": "10001101011011010100010001101011110100110100101110011000110110110010001012112222121121221212222111111221211221212112211222212111121221121112221211111111111111111111", "positions_angstrom": [[8.772, 3.932, 11.871], [0.661, 9.747, 8.172], [6.392, 0.08, 5.907], [7.056, 6.276, 7.797], [9.779, 0.897, 11.63], [6.889, 4.265, 9.877], [3.548, 4.322, 8.418], [10.399, 9.145, 13.028], [1.014, 5.761, 5.549], [3.803, 9.497, 12.648], [2.95, 7.079, 11.744], [2.032, 4.522, 5.848], [2.713, 8.202, 9.286], [6.634, 9.471, 9.932], [0.21, 8.219, 6.054], [8.825, 2.043, 9.429], [8.786, 9.761, 6.896], [3.317, 5.55, 9.532], [6.623, 9.384, 8.321], [3.448, 2.837, 9.066], [7.683, 5.137, 8.728], [3.785, 7.938, 12.851], [4.848, 4.446, 7.449], [6.923, 8.059, 5.971], [3.56, 4.6, 5.196], [10.362, 5.875, 9.483], [5.473, 10.398, 10.464], [0.083, 6.417, 7.96], [1.894, 9.613, 9.27], [8.781, 2.547, 7.921], [6.726, 8.02, 10.722], [8.817, 9.713, 18.908], [4.262, 7.826, 15.793], [3.339, 7.616, 14.408], [0.452, 0.403, 5.793], [3.277, 2.207, 12.844], [10.4, 6.648, 6.35], [6.131, 1.59, 6.474], [0.24, 4.425, 10.207], [0.066, 5.581, 12.714], [1.228, 3.154, 5.399], [1.812, 2.237, 13.413], [7.602, 1.926, 7.033], [0.953, 1.858, 6.36], [0.894, 6.811, 10.29], [5.069, 4.354, 5.842], [8.761, 5.982, 9.662], [5.261, 7.172, 12.732], [6.151, 4.032, 12.475], [2.431, 1.623, 6.969], [10.278, 2.245, 7.414], [0.442, 10.346, 12.056], [8.489, 1.111, 10.691], [3.51, 1.493, 8.162], [5.62, 2.829, 5.522], [5.017, 1.381, 7.628], [6.723, 7.854, 12.346], [7.248, 3.646, 11.392], [8.871, 6.285, 5.864], [2.524, 6.854, 10.197], [1.274, 9.909, 10.758], [7.275, 6.494, 6.205], [7.74, 6.85, 13.132], [10.366, 4.264, 11.812], [2.263, 4.556, 7.46], [8.531, 4.134, 7.789], [8.092, 10.136, 10.258], [10.399, 9.663, 6.726], [6.222, 5.468, 5.45], [3.064, 0.186, 8.971], [5.814, 8.127, 15.356], [7.186, 9.444, 6.786], [3.6, 8.97, 19.507], [4.024, 10.237, 23.792], [6.017, 9.774, 18.79], [9.461, 7.982, 19.734], [9.261, 2.59, 21.79], [7.521, 7.797, 23.746], [7.526, 10.24, 23.795], [5.772, 3.838, 23.374], [5.785, 2.848, 19.633], [7.523, 1.18, 22.269], [9.297, 1.622, 18.063], [3.984, 3.922, 19.789], [4.022, 2.544, 23.741], [4.027, 0.003, 18.154], [4.027, 6.424, 22.268], [9.274, 0.06, 21.981], [2.21, 6.56, 18.329], [4.021, 4.988, 23.8], [9.211, 6.766, 18.181], [2.267, 2.584, 21.789], [0.527, 4.984, 23.804], [9.269, 7.838, 21.789], [5.776, 0.061, 21.977], [0.139, 5.478, 16.142], [9.168, 1.496, 14.748], [5.837, 4.244, 18.056], [2.357, 2.688, 19.547], [3.966, 6.609, 20.14], [2.174, 0.982, 18.387], [5.776, 9.089, 23.367], [5.769, 2.588, 21.786], [4.014, 5.465, 18.267], [7.522, 4.989, 23.804], [9.317, 2.884, 19.648], [0.675, 3.9, 19.374], [0.517, 2.542, 23.745], [9.271, 3.839, 23.379], [5.462, 8.054, 19.732], [5.775, 5.308, 21.984], [2.677, 3.836, 17.584], [7.524, 6.428, 22.274], [3.807, 9.04, 16.773], [6.49, 1.668, 17.951], [2.277, 9.086, 23.367], [0.527, 6.422, 22.272], [6.007, 2.264, 16.06], [0.51, 6.632, 20.172], [2.283, 7.833, 21.782], [7.516, 2.546, 23.747], [4.031, 7.795, 23.74], [9.275, 5.312, 21.992], [0.277, 0.167, 18.431], [4.023, 1.175, 22.267], [0.43, 5.572, 18.104], [0.804, 8.952, 19.392], [7.553, 1.446, 20.18], [0.417, 1.473, 20.154], [0.532, 7.792, 23.739], [4.574, 3.516, 15.303], [2.275, 5.306, 21.982], [9.274, 9.091, 23.372], [7.309, 3.741, 15.519], [4.228, 6.278, 16.354], [0.525, 10.233, 23.798], [7.462, 5.488, 18.639], [10.053, 10.346, 14.816], [1.733, 2.622, 15.029], [2.272, 0.058, 21.978], [0.522, 1.174, 22.272], [2.273, 3.838, 23.374], [0.47, 10.238, 16.52], [5.776, 7.837, 21.782], [0.748, 3.126, 12.56], [6.249, 0.624, 14.985], [6.848, 9.45, 14.773], [7.476, 0.381, 18.763], [9.862, 7.011, 14.121], [7.26, 1.961, 11.387], [5.802, 6.738, 18.316], [5.828, 5.288, 14.353], [4.11, 1.532, 16.764], [7.5, 4.055, 20.046], [5.089, 0.85, 12.446], [1.163, 0.679, 13.315], [8.543, 9.111, 15.175], [2.217, 7.748, 19.807], [4.216, 1.383, 19.932], [3.118, 2.89, 16.124], [9.059, 4.275, 18.07], [9.607, 3.307, 15.892], [7.54, 6.944, 20.15], [6.774, 9.346, 13.002]]}, "structure_after_r2SCAN": {"cell_angstrom": [10.5, 10.5, 29.0], "elements": "O O O O O O Si O O O O Si O Si O O O O O O Si Si O O O Si O O Si Si O O Si O O O Si Si O O O Si O Si O Si O O O O O Si Si Si O O Si Si O Si O Si O Si O O O Si O O O Si O O O Hf O O O Hf Hf Hf O O O Hf Hf O O O O O O O O O O O Hf O O Hf O Hf O Hf O O Hf Hf O O Hf O O Hf Hf Hf O O O O O Hf Hf Hf O O O O O O Hf O O O Hf Hf O O Hf Hf O O O O Al Al La O O La O O La O O Al O Al O La O O", "tags": "10001101011011010100010001101011110100110100101110011000110110110010001012112222121121221212222111111221211221212112211222212111121221121112221211111111111111111111", "positions_angstrom": [[8.716, 3.928, 11.81], [0.661, 9.747, 8.172], [6.392, 0.08, 5.907], [7.056, 6.276, 7.797], [9.773, 0.889, 11.591], [6.859, 4.242, 9.831], [3.548, 4.322, 8.418], [10.363, 9.155, 12.944], [1.014, 5.761, 5.549], [3.711, 9.61, 12.464], [2.888, 7.131, 11.669], [2.032, 4.522, 5.848], [2.679, 8.173, 9.194], [6.636, 9.481, 9.909], [0.21, 8.219, 6.054], [8.825, 2.037, 9.422], [8.786, 9.761, 6.896], [3.314, 5.547, 9.524], [6.623, 9.384, 8.321], [3.448, 2.837, 9.066], [7.683, 5.137, 8.728], [3.702, 8.064, 12.709], [4.848, 4.446, 7.449], [6.923, 8.059, 5.971], [3.56, 4.6, 5.196], [10.332, 5.878, 9.462], [5.485, 10.433, 10.401], [0.083, 6.417, 7.96], [1.902, 9.603, 9.23], [8.781, 2.547, 7.921], [6.708, 8.013, 10.645], [8.724, 9.88, 18.654], [4.166, 7.964, 15.607], [3.223, 7.795, 14.254], [0.452, 0.403, 5.793], [3.218, 2.266, 12.735], [10.4, 6.648, 6.35], [6.131, 1.59, 6.474], [0.194, 4.41, 10.131], [0.007, 5.535, 12.663], [1.228, 3.154, 5.399], [1.753, 2.257, 13.286], [7.602, 1.926, 7.033], [0.953, 1.858, 6.36], [0.866, 6.798, 10.277], [5.069, 4.354, 5.842], [8.736, 5.997, 9.67], [5.176, 7.294, 12.617], [6.074, 3.981, 12.377], [2.431, 1.623, 6.969], [10.278, 2.245, 7.414], [0.443, 10.34, 11.983], [8.481, 1.088, 10.66], [3.51, 1.493, 8.162], [5.62, 2.829, 5.522], [5.017, 1.381, 7.628], [6.667, 7.906, 12.26], [7.206, 3.612, 11.329], [8.871, 6.285, 5.864], [2.489, 6.85, 10.132], [1.282, 9.884, 10.715], [7.275, 6.494, 6.205], [7.634, 6.866, 13.054], [10.306, 4.25, 11.725], [2.263, 4.556, 7.46], [8.531, 4.134, 7.789], [8.107, 10.108, 10.241], [10.399, 9.663, 6.726], [6.222, 5.468, 5.45], [3.064, 0.186, 8.971], [5.723, 8.253, 15.205], [7.186, 9.444, 6.786], [3.508, 9.16, 19.269], [3.925, 10.444, 23.502], [5.936, 9.968, 18.526], [9.349, 8.147, 19.44], [9.162, 2.797, 21.5], [7.422, 8.004, 23.456], [7.428, 10.446, 23.504], [5.673, 4.045, 23.084], [5.686, 3.029, 19.355], [7.424, 1.386, 21.979], [9.183, 1.757, 17.792], [3.891, 4.102, 19.535], [3.923, 2.751, 23.451], [3.931, 0.167, 17.911], [3.928, 6.631, 21.978], [9.175, 0.267, 21.69], [2.109, 6.75, 18.065], [3.922, 5.194, 23.51], [9.116, 6.93, 17.89], [2.168, 2.791, 21.499], [0.428, 5.19, 23.514], [9.17, 8.045, 21.498], [5.677, 0.268, 21.687], [0.066, 5.618, 15.899], [9.054, 1.558, 14.588], [5.732, 4.42, 17.789], [2.264, 2.868, 19.266], [3.872, 6.806, 19.86], [2.078, 1.151, 18.135], [5.677, 9.296, 23.076], [5.67, 2.794, 21.496], [3.914, 5.641, 18.019], [7.423, 5.195, 23.514], [9.211, 3.049, 19.361], [0.575, 4.071, 19.116], [0.418, 2.748, 23.454], [9.172, 4.045, 23.088], [5.386, 8.24, 19.443], [5.676, 5.515, 21.694], [2.578, 3.991, 17.35], [7.425, 6.634, 21.984], [3.705, 9.175, 16.579], [6.406, 1.853, 17.692], [2.178, 9.293, 23.077], [0.428, 6.628, 21.981], [5.917, 2.399, 15.813], [0.397, 6.801, 19.887], [2.184, 8.04, 21.492], [7.417, 2.752, 23.457], [3.932, 8.001, 23.45], [9.176, 5.518, 21.702], [0.192, 0.322, 18.193], [3.924, 1.382, 21.976], [0.338, 5.734, 17.861], [0.706, 9.119, 19.146], [7.464, 1.626, 19.897], [0.315, 1.662, 19.877], [0.433, 7.999, 23.448], [4.473, 3.647, 15.078], [2.176, 5.513, 21.691], [9.176, 9.297, 23.082], [7.229, 3.886, 15.318], [4.114, 6.401, 16.12], [0.426, 10.44, 23.507], [7.364, 5.648, 18.349], [9.958, 10.42, 14.66], [1.628, 2.712, 14.874], [2.173, 0.265, 21.688], [0.424, 1.38, 21.981], [2.174, 4.044, 23.084], [0.424, 10.305, 16.323], [5.677, 8.043, 21.492], [0.676, 3.084, 12.412], [6.176, 0.716, 14.821], [6.786, 9.544, 14.642], [7.411, 0.569, 18.471], [9.796, 7.056, 14.0], [7.248, 1.934, 11.347], [5.706, 6.915, 18.043], [5.713, 5.388, 14.144], [4.028, 1.69, 16.537], [7.4, 4.239, 19.767], [5.044, 0.934, 12.334], [1.141, 0.689, 13.242], [8.463, 9.192, 15.071], [2.129, 7.942, 19.526], [4.116, 1.572, 19.673], [3.031, 3.035, 15.907], [8.975, 4.432, 17.802], [9.519, 3.434, 15.611], [7.444, 7.12, 19.861], [6.752, 9.404, 12.882]]}, "run_times": ["melt and quench of 2 cells with the learned potential PET-MAD, 64 runs (164 atoms): 2,289 to 4,539 s each on 4 vCPUs (AMD EPYC, Intel Xeon).", "r²SCAN relaxation, 128 runs (164 atoms): 127 to 995 s each on 16 vCPUs (AMD EPYC, Intel Xeon).", "HSE06 single point, 4 runs (164 atoms): 463 to 758 s each on 16 vCPUs (AMD EPYC)."]}